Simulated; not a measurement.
{"formula": "BSe", "space_group": "P-3m1", "property": "spin–orbit splittings at the band edges", "method": {"name": "r²SCAN with spin–orbit coupling", "program": "dft", "known_error": "In our tests on 11 semiconductors with no atom heavier than tellurium, r²SCAN's split-off energies were typically 5% under the measured ones (in Carrier and Wei, arXiv:cond-mat/0403409), while its gaps are usually too narrow, and its spin splittings have had only one test against measurement (Sakano et al., arXiv:1205.3005)."}, "notes": ["The bands, and so the gap, were made self-consistent with spin–orbit coupling, with no atom moved.", "The crystal has an inversion, which with time reversal keeps every level twofold, so no band's spins are split.", "Coordinates of k are in the reciprocal axes of the conventional cell.", "The remaining notes are on the crystal's structure and ground state.", "The gap in r²SCAN+rVV10 is typically 20 to 30% too narrow, by our tests."], "values": {"r²SCAN_gap_without_the_coupling_eV": 2.16, "r²SCAN_gap_with_the_coupling_eV": 2.14, "valence_top_at": "A", "conduction_bottom_at": "near k = (0.3, 0, 0.13)", "valence_spin_splitting_meV": 0, "valence_spin_splitting_coefficient_α_eV_Å": 0, "conduction_spin_splitting_meV": 0, "conduction_spin_splitting_coefficient_α_eV_Å": 0}, "structure": {"cell": {"a": 3.256, "c": 7.17}, "sites": [["B", "2c", 0, 0, 0.1172], ["Se", "2d", "1/3", "2/3", 0.2454]], "relaxed_in": "r²SCAN+rVV10", "starting_structure": "a calculated one from the Alexandria database"}, "ground_state": {"method": "r²SCAN+rVV10", "program": "dft", "energy_above_hull_meV_per_atom": 15, "magnetic_order": "none"}, "notes_on_the_results": {"notes": ["Without the coupling, neither edge is a threefold level that lies clear of the other bands, so no split-off energy is given.", "The remaining notes are on the crystal's structure and ground state.", "The crystal's relaxation began in space group C2/m with 4 atoms in the primitive cell, and ended within 0.03 Å of the higher symmetry of space group P-3m1.", "The crystal lies 15 meV per atom above another structure of this formula, one from our own calculations in space group C2/m."]}, "run_times": {"this_property": ["r²SCAN single point, 2 runs (4 atoms): 6 s (128 k-points) and 8 s (576 k-points) on 4 vCPUs (AMD EPYC).", "r²SCAN single point with band energies, 6 runs (4 atoms, 128 k-points): from 5 s (bands at 37 k-points) to 8 s (bands at 266 k-points) on 4 vCPUs (AMD EPYC), summing to 36 s.", "r²SCAN+SOC single point with band energies (4 atoms, 128 k-points, with a search for the band edges over many further k-points): 11 s on 4 vCPUs (AMD EPYC).", "Together these used 4.1 vCPU-minutes."]}}